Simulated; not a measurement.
{"formula": "Ca2Co2Ni15", "space_group": "R-3m", "property": "plasma frequency and Fermi velocity", "method": {"name": "r²SCAN", "program": "The DFT code and BoltzTraP2 26.3.1", "known_error": "In our tests on 28 metals, its plasma frequencies missed the measured ones by 13% in the median and were mostly too high, most of all in the magnets Fe and FeSn, at 1.7 and 2.6 times the measured."}, "notes": ["BoltzTraP2 interpolated the bands from 12546 irreducible k-points. The sums over the Fermi surface are at 300 K, without spin–orbit coupling. The plasma frequency is Drude's, unscreened. All electrons are taken to have one mean free path λ, which isn't calculated. Correlations that make electrons heavier are left out.", "These are the figures of the magnetic order that is given, and can change much with that order.", "The remaining notes are on the crystal's structure and ground state.", "r²SCAN puts the magnetic metals Cr, Fe and Co too low in energy beside many of their compounds, so one that has been made can seem unstable, most of all where that element is among its competing phases.", "r²SCAN can give a metal moments that are too large, or that the real one lacks, and can choose the wrong order."], "structure": {"cell": {"a": 8.243, "c": 11.998}, "sites": [["Ca", "6c", 0, 0, 0.344], ["Co", "6c", 0, 0, 0.0924], ["Ni", "9d", 0.5, 0, 0.5], ["Ni", "18f", 0.2923, 0, 0], ["Ni", "18h", 0.164, 0.836, 0.1777]], "relaxed_in": "r²SCAN", "starting_structure": "a calculated one from the Alexandria database"}, "values": {"plasma_frequency_eV": 3.5, "rms_fermi_velocity_1e5_m_per_s": 2.53, "resistivity_times_mean_free_path_1e-16_ohm_m2": 15.1, "lowest_plasma_frequency_eV": 3.48, "highest_plasma_frequency_eV": 3.55, "resistivity_times_mean_free_path_along_best_axis_1e-16_ohm_m2": 14.6, "resistivity_times_mean_free_path_along_worst_axis_1e-16_ohm_m2": 15.3, "spin_polarisation_of_current_percent": 68}, "ground_state": {"method": "r²SCAN", "program": "dft", "energy_above_hull_meV_per_atom": 22, "magnetic_order": "ferromagnetic"}, "notes_on_the_results": {"notes": ["The plasma frequency is 3.48 eV in the ab plane and 3.55 along c, with a root mean square of 3.50.", "The resistivity times λ is 15.3 × 10⁻¹⁶ Ω m² in the ab plane and 14.6 along c, with a harmonic mean of 15.1.", "The mean plasma frequency is 3.22 eV for the majority spin and 1.39 eV for the minority spin, which add in squares. In these sums the two spins have 0.14 and 0.77 states per eV and atom, with root-mean-square velocities of 6.00 and 1.09 × 10⁵ m/s. With one relaxation time, the current's spin polarisation is 68%, in favour of the majority spin."]}, "run_times": {"this_property": ["r²SCAN single point with band energies, 106 runs (19 atoms, 500 k-points, spin-polarised): from 40 s (bands at 233 k-points) to 4.7 min (bands at 228 k-points) on 16 vCPUs, summing to 2.3 h.", "BoltzTraP2, band interpolation and Boltzmann transport, 5 runs (19 atoms): from 13 s (26 bands, 50 irreducible k-points) to 47 s (28 bands, 2,128 irreducible k-points) on 4 vCPUs (Intel Xeon), summing to 1.9 min.", "BoltzTraP2, band interpolation and Boltzmann transport, 2 runs (19 atoms, 28 bands): 2.3 min (5,253 irreducible k-points) and 13 min (12,546 irreducible k-points) on 32 vCPUs (AMD EPYC).", "Together these used 46 vCPU-hours."]}}